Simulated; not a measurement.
{"formula": "YMg5Cu2", "space_group": "Immm", "property": "orbital make-up of the electronic states", "method": {"name": "r²SCAN, with Löwdin's projections of the states", "program": "our DFT code", "known_error": "In our tests on 61 crystals, our DFT code and VASP agreed within 0.05 eV on a centre and 1 point on a share nine times in ten, but another choice of orbitals often changes a share by 10 to 60% of itself, and typically moves a centre by 0.1 eV, or by 0.3 for an early metal's d and 0.7 for a metal's p."}, "notes": ["Our DFT code projects the states on free atoms' orbitals, made orthogonal by Löwdin's method, and our own script averages over energy, so counts and shares are approximate.", "A shell's centre is the mean energy of the middle 80% of its filled states, over all its element's atoms, and its marks are the means around their 10% and 90% points. Its count includes its share of the bonds, so a formally empty shell has one too.", "Energies are from the Fermi level, and states are counted down to −12 eV, or −17 for Y 4d. A shell may have gaps between its marks, so its centre is a mean and needn't be a level. Weight in a distant band can pull a mark far out, and the centre too.", "Densities of states are of both spins, and are converged to about 5%, except beside narrow peaks and in dips. Those at the Fermi level are averaged over about 0.1 eV, so beside a steep edge they take in its tail.", "The d shell of Y is wide enough to take in part of the neighbours' states, so its weight in the filled states and at the Fermi level can be too high."], "caution": "Some of these results are doubtful; see the notes after them.", "values": {"filled_shells": {"Y 4d": {"electrons_per_atom": 2.4, "centre_eV": -1.47, "lower_mark_eV": -3.8, "upper_mark_eV": -0.2}, "Cu 3d": {"electrons_per_atom": 9.8, "centre_eV": -3.13, "lower_mark_eV": -3.4, "upper_mark_eV": -2.7}}, "states_at_the_fermi_level_per_eV_per_atom": 0.51, "mean_states_per_eV_per_atom_in_ranges_from_the_fermi_level": {"−1.5 to 0 eV": 0.46, "−0.3 to 0 eV": 0.52, "0 to 0.3 eV": 0.47, "0 to 1.5 eV": 0.4}, "shares_at_the_fermi_level_percent": {"Y 4d": 34, "Cu 3d": 4, "the rest": 62}, "states_at_the_fermi_level_per_eV_per_atom_of_its_element": {"Y 4d": 1.39, "Cu 3d": 0.073}}, "structure": {"cell": {"a": 3.855, "b": 8.289, "c": 10.268}, "sites": [["Y", "2a", 0, 0, 0], ["Mg", "2d", 0.5, 0, 0.5], ["Mg", "8l", 0, 0.1921, 0.3452], ["Cu", "4j", 0.5, 0, 0.229]], "relaxed_in": "r²SCAN", "starting_structure": "a calculated one from the Alexandria database"}, "ground_state": {"method": "r²SCAN", "program": "our DFT code", "energy_above_hull_meV_per_atom": 46, "magnetic_order": "none"}, "notes_on_the_results": {"notes": ["Within 1.5 eV of the Fermi level the density of states, per eV and atom and averaged over about 0.1 eV, is highest (0.53) at −0.35 eV. Within 1.5 eV of the Fermi level it is lowest (0.35) at +1.25 eV.", "The rest of the states lies in shells that aren't named, such as most elements' outer s, or in no orbital, as between the atoms. At the Fermi level it is so large that the named shells are a poor description. Most metals' empty p shells aren't projected on, so their neighbours' counts and shares take in part of that weight."]}, "run_times": {"this_property": ["Our DFT code, r²SCAN single point with density of states (8 atoms, 10×10×10 k-mesh, 19×19×19 k-mesh for the density of states): 42 s on 16 vCPUs (AMD EPYC)."]}}